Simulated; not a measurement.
{"formula": "Pt2O3", "space_group": "Cmmm", "property": "Bader charges", "method": {"name": "r²SCAN, with Bader's analysis of the density", "program": "our DFT code", "known_error": "In our tests on over 100 crystals, our DFT code's and VASP's mean charges of an element differed by 0.01 e in the median, and by about 0.3 e at most, in perchlorates, where our DFT code's match a calculation with all the electrons."}, "notes": ["Sites are numbered by element in the order of the structure's list, and are given only where an element's atoms differ by 0.05 e or more.", "A Bader charge is not an oxidation state: in a salt it's usually smaller, and in an alloy it also counts how the atoms share the space.", "Our own script averages the atoms' charges, and gives any maximum of the density on a bond between two like atoms of a non-metal or metalloid to those atoms.", "Electrons between the atoms, as in an electride, count as an atom's unless the density has a maximum there.", "The values leave out spin–orbit coupling."], "structure": {"cell": {"a": 7.483, "b": 10.132, "c": 3.111}, "sites": [["Pt", "2a", 0, 0, 0], ["Pt", "2b", 0.5, 0, 0], ["Pt", "4f", 0.25, 0.25, 0.5], ["O", "4j", 0, 0.1371, 0.5], ["O", "8p", 0.1944, 0.3687, 0]], "relaxed_in": "r²SCAN", "starting_structure": "a calculated one from the Alexandria database"}, "values": {"mean_charges_e": {"Pt": 1.29, "O": -0.86}, "charges_of_unlike_sites_e": {"Pt1": 1.13, "Pt2": 1.08, "Pt3": 1.48, "O1": -0.82, "O2": -0.88}, "mean_basin_volumes_Å3": {"Pt": 14.9, "O": 9.7}}, "ground_state": {"method": "r²SCAN", "program": "our DFT code", "energy_above_hull_meV_per_atom": 124, "magnetic_order": "none"}, "run_times": {"this_property": ["Our DFT code, r²SCAN single point with Bader charges (10 atoms, 720 k-points): 39 s on 4 vCPUs (Intel Xeon)."]}}